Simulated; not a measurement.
{"formula": "C2H8Cl3MnN", "space_group": "P2_1/c", "property": "Bader charges", "method": {"name": "r²SCAN+rVV10, with Bader's analysis of the density", "program": "our DFT code", "known_error": "In our tests on over 100 crystals, our DFT code's and VASP's mean charges of an element differed by 0.01 e in the median, and by about 0.3 e at most, in perchlorates, where our DFT code's match a calculation with all the electrons."}, "notes": ["Sites are numbered by element in the order of the structure's list, and are given only where an element's atoms differ by 0.05 e or more.", "A Bader charge is not an oxidation state: in a salt it's usually smaller, and in an alloy it also counts how the atoms share the space.", "Our own script averages the atoms' charges, and gives any maximum of the density on a bond between two like atoms of a non-metal or metalloid to those atoms.", "The remaining notes are on the crystal's structure and ground state.", "Without a U, the gap in r²SCAN+rVV10 of a compound with moments on an open d shell can be several times too narrow.", "r²SCAN+rVV10 can choose the wrong magnetic order, or give one to a crystal that really has none."], "structure": {"cell": {"a": 8.592, "b": 13.032, "c": 6.342, "beta": 99.45}, "sites": [["N", "4e", 0.2304, 0.0552, 0.179], ["H", "4e", 0.1172, 0.0409, 0.4466], ["H", "4e", 0.1286, 0.0733, 0.0764], ["H", "4e", 0.191, 0.1656, 0.4051], ["H", "4e", 0.2454, 0.523, 0.6721], ["H", "4e", 0.3244, 0.0646, 0.5048], ["H", "4e", 0.3499, 0.1894, 0.1142], ["H", "4e", 0.3669, 0.0843, 0.9387], ["H", "4e", 0.4737, 0.0839, 0.2057], ["Mn", "4e", 0.1968, 0.745, 0.0215], ["C", "4e", 0.2146, 0.0837, 0.4009], ["C", "4e", 0.365, 0.1068, 0.1033], ["Cl", "4e", -0.0052, 0.6684, 0.7193], ["Cl", "4e", 0.1919, 0.6025, 0.2802], ["Cl", "4e", 0.3939, 0.6669, 0.8144]], "relaxed_in": "r²SCAN+rVV10", "starting_structure": "a calculated one from the Materials Project"}, "values": {"mean_charges_e": {"N": -1.1, "H": 0.18, "Mn": 1.42, "C": 0.26, "Cl": -0.75}, "charges_of_unlike_sites_e": {"H1": 0.09, "H2": 0.46, "H3": 0.08, "H4": 0.47, "H5": 0.07, "H6": 0.08, "H7": 0.08, "H8": 0.08}, "mean_basin_volumes_Å3": {"N": 10.4, "H": 5.5, "Mn": 11.2, "C": 9.5, "Cl": 30.0}}, "ground_state": {"method": "r²SCAN+rVV10", "program": "our DFT code", "energy_above_hull_meV_per_atom": 57, "magnetic_order": "antiferromagnetic"}, "run_times": {"this_property": ["Our DFT code, r²SCAN+rVV10 single point with Bader charges (60 atoms, 60 k-points, spin-polarised): 2.2 min on 16 vCPUs (AMD EPYC)."]}}